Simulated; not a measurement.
{"formula": "ScMgZrRu", "space_group": "P4mm", "property": "Mössbauer parameters", "of": {"nucleus": "99Ru"}, "method": {"name": "r²SCAN", "program": "dft", "known_error": "In our tests its isomer shifts missed 11 measured ones by 0.06 mm/s on average, of a range of 1.9."}, "notes": ["The parameters are for atoms at rest. Velocities are for the γ ray of 89.4 keV. The coupling is eQVzz, for the excited level's tabulated quadrupole moment Q of +231 mb (Stone, IAEA, INDC(NDS)-0833, 2021).", "The hyperfine field rests on the calculated magnetic order, leaves out its orbital and dipolar parts, which can be as large, and isn't given as a value. In our tests on two oxides, with parallel spins, it was 0.9 and 2.9 times the measured one.", "The isomer shift is against Ru metal, from the density at the nucleus by a straight line that is fitted to the measured shifts of 11 sites. Four of those are complex ions, which we calculated in salts of our own choice. We haven't compared this nucleus's calculated couplings with measured ones.", "The gradients are those of the magnetic state, whose order, uneven filling of the orbitals or slight distortion can give a site a gradient or an asymmetry that the structure's symmetry forbids.", "The remaining notes are on the crystal's structure and ground state.", "r²SCAN can give a metal moments that are too large, or that the real one lacks, and can choose the wrong order."], "caution": "The crystal's structure or ground state is in some doubt; see the notes after the results.", "values": {"sites": {"Ru": {"isomer_shift_mm_per_s": -0.01, "quadrupole_coupling_mm_per_s": 0.07, "Vzz_1e21_V_per_m2": 0.88, "asymmetry": 0, "Vzz_axis": "along c", "contact_hyperfine_field_T": null}}}, "structure": {"cell": {"a": 3.257, "c": 7.532}, "sites": [["Sc", "1a", 0, 0, 0], ["Mg", "1b", 0.5, 0.5, 0.2939], ["Zr", "1a", 0, 0, 0.5819], ["Ru", "1b", 0.5, 0.5, 0.7922]], "relaxed_in": "r²SCAN", "starting_structure": "a calculated one from the Alexandria database"}, "ground_state": {"method": "r²SCAN", "program": "dft", "energy_above_hull_meV_per_atom": 58, "magnetic_order": "antiferromagnetic", "kind_of_order_is_decided_in_this_method": false}, "notes_on_the_results": {"notes": ["At Ru the calculation gives a contact hyperfine field of size 5.9 T.", "By Löwdin's projections, Ru's d orbitals hold 7.49 electrons, and dxy + dx²−y² − (dxz + dyz)/2 − dz² is −0.08, with z along the axis of Vzz. These counts move charge from anions to cations, so they compare only between sites with like neighbours, and to about 0.03 electron. A positive imbalance makes Vzz more positive, but uneven p orbitals, which aren't counted, often outweigh it.", "The remaining notes are on the crystal's structure and ground state.", "The magnetic order is undecided, since the lowest states are too close to rank with confidence."]}, "run_times": {"this_property": ["r²SCAN single point with electric field gradients, 2 runs (8 atoms, spin-polarised): 44 s (1,176 k-points) and 69 s (2,592 k-points) on 16 vCPUs (AMD EPYC).", "r²SCAN single point (8 atoms, 1,350 k-points, spin-polarised): 44 s on 16 vCPUs (AMD EPYC).", "Together these used 42 vCPU-minutes."]}}